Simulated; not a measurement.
{"capacitor": "A film of tetragonal (P4mm) PbTiO₃ (001), 16 cation planes thick, ending in TiO₂ below and PbO above, at the polar bulk's lattice, between Cu(001) electrodes", "model": "It's a periodic stack at 0 K, which starts as one domain with abrupt, coherent interfaces, though the search may move their outermost anions. One slab of the electrode joins the film's top to the next image's bottom, which shorts the capacitor. The cell's area is 15.0 Å², each plane has 1 of the film's cations, and the electrodes are strained onto it. All but three planes at each face of the film move sideways as one, so in its middle the octahedra can't tilt, nor the film polarise in its plane. Each electrode is centred on the fourfold axis of a simple perovskite's cell, and the stack is held to whatever symmetry it has.", "method": "Plane-wave PAW DFT in VASP 6.6.1 at 520 eV, with 6 irreducible k-points, Gaussian smearing of 0.15 eV and no spin. For each face the learned potential PET-MAD proposed structures, from the registries that keep a simple perovskite's fourfold axis, at one orientation of the electrode. Where it found several low ones, they were ranked by three DFT steps each, in a film of 9 cation planes whose middle was held as in the bulk. The whole stack's atoms and its third cell vector were then relaxed in r²SCAN+rVV10, with PET-MAD proposing the steps. Every other method is a single point on that structure. A barrier is the distance from the Fermi level to the film's band edge, extrapolated to its outermost cations along the straight line of the electrostatic potential at its middle's atoms, whose slope is the field. In a polar (001) fluorite that line is fitted with a tail from each face, which falls to 31% a plane, so its field is the one that the middle would have without the faces' distortions. r²SCAN+rVV10's edges are those of a crystal that repeats the film's middle, on a Γ-centred mesh and without spin–orbit coupling. Each other method's edges are those, moved by its difference from r²SCAN+rVV10 in the bulk. r²SCAN+rVV10, PBEsol, LDA and RPBE, whose gaps are too small, are each self-consistent in the whole stack. The values with HSE06's edges keep r²SCAN+rVV10's potential and Fermi level in the stack. HSE06's shift of the bulk's edges is calculated with the PAW file Pb_d, and everything else with Pb_d_GW. The polarisation is the Berry phase of the crystal that repeats the middle, and the displacement field adds the electrons' response to the film's field, by PBEsol's optical permittivity. A layer's offset is null where it lacks a fifth or more of the bulk's anions. A contact is a pair within 1.2 times the sum of its covalent radii, and isn't a bond where anions lie between two metals.", "known_errors": "These ideal interfaces miss our marks against measured ones, which are rough, oxidised and full of defects. Our 52 barriers with HSE06's edges are a mean of 0.6 eV (28%) off, counting three that we couldn't calculate as wholly wrong, and their changes between electrodes 0.47 eV (94%), with 71% of signs right. In GaN the Fermi level always came out too near the valence band, by up to 1.2 eV. In our own tests, HSE06 in the whole stack differed from its edges alone by a mean of 0.15 eV, and by up to 0.7 (25%). An electrode twice as thick moved two stacks' barriers by up to 0.07 eV (3%), and Quantum ESPRESSO matched VASP's PBEsol barriers to a mean of 0.01 eV (under 1%). The barriers' changes on switching also miss our mark. Eight are a mean of 0.7 eV (130%) from measured ones, which is worse than guessing no change. SrRuO₃'s screening length on BaTiO₃ is 2.1 and 3.4 times two measured ones. An electrode twice as thick moved two stacks' changes by 0.05 eV (14 and 10%). Faces of nearly the same energy can have very different barriers, and the search can miss a lower one. Between HfO₂, Hf₀.₅Zr₀.₅O₂ and ZrO₂ on one electrode, beyond the usual shift between those films, 30% of the barriers differed by over 0.25 eV (14% of their mean), and the worst by 2.5 eV, which can reverse the change on switching. So such a difference may come from the face that was found, and not from the film or electrode.", "numerical_checks": {"polarised_upwards": "The relaxation took 6 DFT points, and left a largest force of 0.013 eV/Å. A single point with spin ended with no moment over 0.05 µB. A finer k-mesh moves PBEsol's barriers by up to 0.035 eV (2.1% of its gap), and the voltage across the film from -0.683 to -0.708 V (by 4%).", "polarised_downwards": "The relaxation took 21 DFT points, and left a largest force of 0.015 eV/Å. A single point with spin ended with no moment over 0.05 µB. A finer k-mesh moves PBEsol's barriers by up to 0.028 eV (1.6% of its gap), and the voltage across the film from -0.631 to -0.646 V (by 2%)."}, "doubts": ["The electrode is strained by up to 8.7%.", "Some of these results are doubtful; see the notes after them."], "the_film's_bulk": {"lattice": "stress-free", "atoms_in_its_cell": 5, "that_cell's_r²SCAN+rVV10_edges_A": [3.879, 3.879, 4.179], "angles_deg": [90.0, 90.0, 90.0], "gaps_eV": {"r²SCAN+rVV10": 2.04, "PBEsol": 1.7, "LDA": 1.64, "RPBE": 1.78, "TASK": 2.55, "HSE06": 2.94}, "the_polar_phase's_r²SCAN+rVV10_polarisation_across_the_film_uC_per_cm2": 91.8, "its_PBEsol_optical_permittivity": 6.77}, "the_electrodes": {"crystal": "fcc Cu", "face": "Cu(001)", "r²SCAN+rVV10_bulk_a_b_c_A": [3.569, 3.569, 3.569], "principal_strains_to_fit_the_film_percent": [8.7, 8.7], "atomic_planes": 6, "atoms_in_its_first_plane": {"Cu": 2}}, "polarised_upwards": {"outcome": "It stays polar, with 90% of the bulk's polarisation across its middle.", "between_the_outermost_cation_planes_A": 31.11, "barriers_at_the_bottom_and_top_eV": {"HSE06's edges on r²SCAN+rVV10's line-up": {"for_electrons": [1.52, 0.77], "for_holes": [1.4, 2.15]}, "r²SCAN+rVV10": {"for_electrons": [1.0, 0.25], "for_holes": [1.02, 1.77]}, "PBEsol": {"for_electrons": [0.82, 0.14], "for_holes": [0.85, 1.53]}, "LDA": {"for_electrons": [0.77, 0.07], "for_holes": [0.85, 1.55]}, "RPBE": {"for_electrons": [0.86, 0.15], "for_holes": [0.9, 1.61]}, "PBEsol_on_a_finer_k-mesh": {"for_electrons": [0.81, 0.11], "for_holes": [0.86, 1.57]}}, "upward_field_in_the_film_MV_per_cm": {"r²SCAN+rVV10": -2.4, "PBEsol": -2.2, "LDA": -2.2, "RPBE": -2.3}, "r²SCAN+rVV10_in_the_middle": {"upward_polarisation_of_its_structure_at_no_field_uC_per_cm2": 82.9, "upward_displacement_field_uC_per_cm2": 81.4, "strain_across_the_film_percent": -1.0}, "r²SCAN+rVV10_cation_planes_from_the_bottom": {"height_A": [0.0, 2.15, 4.1, 6.3, 8.24, 10.43, 12.37, 14.57, 16.51, 18.7, 20.65, 22.84, 24.78, 26.98, 28.92, 31.11], "cations'_offset_above_their_layer's_anions_A": [0.33, 0.37, 0.31, 0.41, 0.31, 0.41, 0.31, 0.41, 0.31, 0.41, 0.31, 0.41, 0.31, 0.41, 0.31, 0.39], "that_offset_in_the_bulk_A": [0.34, 0.47, 0.34, 0.47, 0.34, 0.47, 0.34, 0.47, 0.34, 0.47, 0.34, 0.47, 0.34, 0.47, 0.34, 0.47], "states_at_the_Fermi_level_per_eV_and_cation": [0.043, 0.0027, 0.0021, 7.6e-05, 0.0001, 2.6e-06, 6.1e-06, 1.9e-07, 3.5e-06, 2.1e-06, 7.5e-05, 0.0001, 0.0018, 0.0056, 0.033, 0.19], "cations'_mean_Bader_charge_e": [2.24, 1.44, 2.3, 1.43, 2.3, 1.43, 2.3, 1.43, 2.3, 1.43, 2.3, 1.43, 2.3, 1.43, 2.3, 1.03]}, "r²SCAN+rVV10_interfaces": {"bottom": {"outermost_cations_to_the_electrode's_first_plane_A": 2.25, "that_plane's_buckling_A": 0.0, "outermost_non-metals'_heights_beyond_those_cations_A": {"O": [0.33, 0.33]}, "contacts_from_the_film_to_the_electrode": [{"pair": "O–Cu", "per_nm2": 13.3, "shortest_and_mean_A": [1.92, 1.92]}, {"pair": "Ti–Cu", "per_nm2": 26.6, "shortest_and_mean_A": [2.97, 2.97]}], "Bader_charge_of_the_electrode's_nearer_half_e_per_nm2": 2.88, "outermost_non-metals'_mean_Bader_charges_e": {"O": -1.2}, "search": "Of 4 structures relaxed on PET-MAD, no other was distinct and low enough to try in DFT."}, "top": {"outermost_cations_to_the_electrode's_first_plane_A": 2.48, "that_plane's_buckling_A": 0.19, "outermost_non-metals'_heights_beyond_those_cations_A": {"O": [-0.39]}, "contacts_from_the_film_to_the_electrode": [{"pair": "Pb–Cu", "per_nm2": 6.6, "shortest_and_mean_A": [2.57, 2.57]}], "Bader_charge_of_the_electrode's_nearer_half_e_per_nm2": -0.82, "outermost_non-metals'_mean_Bader_charges_e": {"O": -1.18}, "search": "PET-MAD relaxed 4 structures, and DFT tried 2. In J/m² over the chosen one, as the mean of both polarities, they had 0.00, 0.12 in r²SCAN+rVV10, roughly, and 0.00, 0.09 on PET-MAD."}}, "r²SCAN+rVV10_structure": {"formula": "Ti8O24Pb8Cu12", "cell_A": [[3.879, 0.0, 0.0], [0.0, 3.879, 0.0], [0.0, 0.0, 43.52]], "atoms_x_y_z_A": "Cu 1.94 0.00 -5.32; Cu 0.00 1.94 -5.32; Cu 0.00 0.00 -3.80; Cu 1.94 1.94 -3.79; Cu 1.94 0.00 -2.25; Cu 0.00 1.94 -2.25; O 1.94 0.00 -0.33; O 0.00 1.94 -0.33; Ti 1.94 1.94 0.00; O 1.94 1.94 1.77; Pb 0.00 0.00 2.15; O 1.94 0.00 3.79; O 0.00 1.94 3.79; Ti 1.94 1.94 4.10; O 1.94 1.94 5.89; Pb 0.00 0.00 6.30; O 1.94 0.00 7.93; O 0.00 1.94 7.93; Ti 1.94 1.94 8.24; O 1.94 1.94 10.02; Pb 0.00 0.00 10.43; O 1.94 0.00 12.07; O 0.00 1.94 12.07; Ti 1.94 1.94 12.37; O 1.94 1.94 14.16; Pb 0.00 0.00 14.57; O 1.94 0.00 16.20; O 0.00 1.94 16.20; Ti 1.94 1.94 16.51; O 1.94 1.94 18.30; Pb 0.00 0.00 18.70; O 1.94 0.00 20.34; O 0.00 1.94 20.34; Ti 1.94 1.94 20.65; O 1.94 1.94 22.43; Pb 0.00 0.00 22.84; O 1.94 0.00 24.47; O 0.00 1.94 24.47; Ti 1.94 1.94 24.78; O 1.94 1.94 26.57; Pb 0.00 0.00 26.98; O 1.94 0.00 28.61; O 0.00 1.94 28.61; Ti 1.94 1.94 28.92; O 1.94 1.94 30.72; Pb 0.00 0.00 31.11; Cu 1.94 1.94 33.50; Cu 0.00 0.00 33.68; Cu 1.94 0.00 35.11; Cu 0.00 1.94 35.11; Cu 0.00 0.00 36.66; Cu 1.94 1.94 36.67"}}, "polarised_downwards": {"outcome": "Its polarisation reversed.", "between_the_outermost_cation_planes_A": 30.94, "barriers_at_the_bottom_and_top_eV": {"HSE06's edges on r²SCAN+rVV10's line-up": {"for_electrons": [1.44, 0.75], "for_holes": [1.46, 2.15]}, "r²SCAN+rVV10": {"for_electrons": [0.92, 0.23], "for_holes": [1.09, 1.78]}, "PBEsol": {"for_electrons": [0.76, 0.12], "for_holes": [0.91, 1.54]}, "LDA": {"for_electrons": [0.7, 0.06], "for_holes": [0.9, 1.55]}, "RPBE": {"for_electrons": [0.79, 0.13], "for_holes": [0.96, 1.61]}, "PBEsol_on_a_finer_k-mesh": {"for_electrons": [0.74, 0.1], "for_holes": [0.92, 1.56]}}, "upward_field_in_the_film_MV_per_cm": {"r²SCAN+rVV10": -2.2, "PBEsol": -2.0, "LDA": -2.1, "RPBE": -2.1}, "r²SCAN+rVV10_in_the_middle": {"upward_polarisation_of_its_structure_at_no_field_uC_per_cm2": 80.3, "upward_displacement_field_uC_per_cm2": 79.0, "strain_across_the_film_percent": -1.5}, "r²SCAN+rVV10_cation_planes_from_the_bottom": {"height_A": [0.0, 2.13, 4.09, 6.26, 8.2, 10.38, 12.31, 14.49, 16.43, 18.6, 20.54, 22.72, 24.66, 26.83, 28.78, 30.94], "cations'_offset_above_their_layer's_anions_A": [0.33, 0.35, 0.3, 0.38, 0.29, 0.39, 0.29, 0.39, 0.29, 0.39, 0.29, 0.39, 0.29, 0.39, 0.3, 0.36], "that_offset_in_the_bulk_A": [-0.34, -0.47, -0.34, -0.47, -0.34, -0.47, -0.34, -0.47, -0.34, -0.47, -0.34, -0.47, -0.34, -0.47, -0.34, -0.47], "states_at_the_Fermi_level_per_eV_and_cation": [0.042, 0.0028, 0.0022, 7.9e-05, 0.00011, 2.8e-06, 6.3e-06, 2e-07, 3.8e-06, 2.2e-06, 7.9e-05, 0.00011, 0.0018, 0.0057, 0.032, 0.18], "cations'_mean_Bader_charge_e": [2.24, 1.44, 2.3, 1.43, 2.31, 1.43, 2.31, 1.43, 2.31, 1.43, 2.31, 1.43, 2.3, 1.43, 2.3, 1.04]}, "r²SCAN+rVV10_interfaces": {"bottom": {"outermost_cations_to_the_electrode's_first_plane_A": 2.25, "that_plane's_buckling_A": 0.0, "outermost_non-metals'_heights_beyond_those_cations_A": {"O": [0.33, 0.33]}, "contacts_from_the_film_to_the_electrode": [{"pair": "O–Cu", "per_nm2": 13.3, "shortest_and_mean_A": [1.92, 1.92]}, {"pair": "Ti–Cu", "per_nm2": 26.6, "shortest_and_mean_A": [2.97, 2.97]}], "the_film_is_reconstructed_here": "Its atoms under the outermost cations lie up to 0.5 Å from the bulk's sites.", "Bader_charge_of_the_electrode's_nearer_half_e_per_nm2": 2.82, "outermost_non-metals'_mean_Bader_charges_e": {"O": -1.21}, "search": "Of 4 structures relaxed on PET-MAD, no other was distinct and low enough to try in DFT."}, "top": {"outermost_cations_to_the_electrode's_first_plane_A": 2.47, "that_plane's_buckling_A": 0.2, "outermost_non-metals'_heights_beyond_those_cations_A": {"O": [-0.36]}, "contacts_from_the_film_to_the_electrode": [{"pair": "Pb–Cu", "per_nm2": 6.6, "shortest_and_mean_A": [2.57, 2.57]}], "the_film_is_reconstructed_here": "Its atoms under the outermost cations lie up to 0.9 Å from the bulk's sites.", "Bader_charge_of_the_electrode's_nearer_half_e_per_nm2": -0.78, "outermost_non-metals'_mean_Bader_charges_e": {"O": -1.18}, "search": "PET-MAD relaxed 4 structures, and DFT tried 2. In J/m² over the chosen one, as the mean of both polarities, they had 0.00, 0.12 in r²SCAN+rVV10, roughly, and 0.00, 0.09 on PET-MAD."}}, "r²SCAN+rVV10_structure": {"formula": "Pb8O24Ti8Cu12", "cell_A": [[3.879, 0.0, 0.0], [0.0, 3.879, 0.0], [0.0, 0.0, 43.319]], "atoms_x_y_z_A": "Cu 1.94 0.00 -5.31; Cu 0.00 1.94 -5.31; Cu 0.00 0.00 -3.79; Cu 1.94 1.94 -3.78; Cu 1.94 0.00 -2.25; Cu 0.00 1.94 -2.25; O 1.94 0.00 -0.33; O 0.00 1.94 -0.33; Ti 1.94 1.94 0.00; O 1.94 1.94 1.78; Pb 0.00 0.00 2.13; O 1.94 0.00 3.79; O 0.00 1.94 3.79; Ti 1.94 1.94 4.09; O 1.94 1.94 5.88; Pb 0.00 0.00 6.26; O 1.94 0.00 7.90; O 0.00 1.94 7.90; Ti 1.94 1.94 8.20; O 1.94 1.94 9.99; Pb 0.00 0.00 10.38; O 1.94 0.00 12.02; O 0.00 1.94 12.02; Ti 1.94 1.94 12.31; O 1.94 1.94 14.10; Pb 0.00 0.00 14.49; O 1.94 0.00 16.13; O 0.00 1.94 16.13; Ti 1.94 1.94 16.43; O 1.94 1.94 18.22; Pb 0.00 0.00 18.60; O 1.94 0.00 20.25; O 0.00 1.94 20.25; Ti 1.94 1.94 20.54; O 1.94 1.94 22.33; Pb 0.00 0.00 22.72; O 1.94 0.00 24.36; O 0.00 1.94 24.36; Ti 1.94 1.94 24.66; O 1.94 1.94 26.45; Pb 0.00 0.00 26.83; O 1.94 0.00 28.48; O 0.00 1.94 28.48; Ti 1.94 1.94 28.78; O 1.94 1.94 30.58; Pb 0.00 0.00 30.94; Cu 1.94 1.94 33.31; Cu 0.00 0.00 33.51; Cu 1.94 0.00 34.93; Cu 0.00 1.94 34.93; Cu 1.94 1.94 36.48; Cu 0.00 0.00 36.48"}}, "notes_on_the_results": {"doubts": ["With the film polarised upwards, in r²SCAN+rVV10 a band edge at a face is within 0.3 eV of the Fermi level or past it, so carriers may spill into the film and screen it more than they would with the true gap.", "With the film polarised downwards, it didn't keep its starting state throughout. Its polarisation reversed.", "With the film polarised downwards, in r²SCAN+rVV10 a band edge at a face is within 0.3 eV of the Fermi level or past it, so carriers may spill into the film and screen it more than they would with the true gap."]}, "run_times": ["r²SCAN+rVV10 relaxation of the film's bulk crystal in VASP (5 atoms): 538 s on 32 vCPUs (AMD EPYC).", "r²SCAN+rVV10, PBEsol, LDA, RPBE, TASK band edges of the film's bulk crystal in VASP (5 atoms): 48 s on 32 vCPUs (AMD EPYC).", "r²SCAN+rVV10, HSE06 band edges of the film's bulk crystal in VASP (5 atoms): 689 s on 32 vCPUs (AMD EPYC).", "r²SCAN+rVV10 Berry phases and PBEsol optical permittivity of the film's bulk crystal in VASP (5 atoms): 880 s on 32 vCPUs (AMD EPYC).", "r²SCAN+rVV10 relaxation of an electrode's bulk crystal in VASP (4 atoms): 247 s on 16 vCPUs (AMD EPYC).", "search for an interface's structure with the learned potential PET-MAD, 4 runs (29 to 30 atoms): 25 to 31 s each on 8 vCPUs (Intel Xeon).", "first relaxation of a capacitor with the learned potential PET-MAD, 4 runs (34 to 52 atoms): 10 to 18 s each on 8 vCPUs (AMD EPYC, Intel Xeon).", "r²SCAN+rVV10 relaxation of a capacitor in VASP, with steps from PET-MAD, 6 runs (34 to 52 atoms): 745 to 3,587 s each on 32 vCPUs (AMD EPYC, Intel Xeon).", "r²SCAN+rVV10 single point of a capacitor in VASP, with Bader charges by critic2, 2 runs (52 atoms): 549 to 610 s each on 32 vCPUs (AMD EPYC, Intel Xeon).", "PBEsol, LDA, RPBE single points of a capacitor in VASP, 2 runs (52 atoms): 371 to 411 s each on 32 vCPUs (AMD EPYC, Intel Xeon).", "PBEsol single point of a capacitor in VASP, 2 runs (52 atoms): 387 to 461 s each on 32 vCPUs (AMD EPYC).", "r²SCAN+rVV10 single point of a capacitor with spin in VASP, 2 runs (52 atoms): 879 to 1,094 s each on 32 vCPUs (AMD EPYC).", "single points of a capacitor in VASP, with no result, 2 runs: 516 to 560 s each on 32 vCPUs (AMD EPYC).", "r²SCAN+rVV10 band edges and Berry phase of a crystal that repeats the film's middle in VASP, 2 runs (5 atoms): 130 to 132 s each on 32 vCPUs (AMD EPYC)."]}